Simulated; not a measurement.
{"material": "SrTiO₃/CaSnO₃ on SrTiO₃(001)", "family": "junctions of perovskite oxides", "design": {"substrate": "SrTiO3", "face": "001", "first": "SrTiO3", "second": "CaSnO3"}, "junction": "SrTiO₃/CaSnO₃ on SrTiO₃(001)", "structure": "perovskite", "substrate": "SrTiO₃", "face": "(001)", "method": {"program": "dft", "version": "0.2.0 for most permittivities and relaxations of superlattices", "settings": "PAW at 520 eV. Each layer is relaxed in r²SCAN as a strained bulk crystal. Its band edges are those of a dielectric-dependent hybrid, which is PBE0 with its share of exact exchange set once to the inverse of the layer's electronic permittivity in r²SCAN. r²SCAN adds the shifts from a finer k-mesh and from spin–orbit coupling. The potentials at the atoms of an r²SCAN superlattice line up the two layers, whose middles are held while the interfaces relax, and the barriers are the mean of its two interfaces'."}, "check_against_measurements": {"summary": "The barrier for holes was compared with five measured junctions (Schafranek et al., 2011; Treske et al., 2015; Baniecki et al., 2017; Kim et al., 2019; Hoffmann et al., 2026), which are too few for a verdict. Two of the five are photoemission values that their authors think 0.3 and 0.4 eV too small, and two more junctions were left out since laboratories disagree. Its mean error was 0.58 eV in a value, more than the measured values' mean size of 0.34 eV, and 0.43 eV in a change between two junctions, which beats predicting no change (0.73 eV) only through one of the five. Two barriers calculated as 1.1 eV were measured as 0.16 and 0.30 eV, and one calculated as −0.54 eV as 0.15 eV. HSE06, which hadn't been chosen beforehand, did better on the same five, with 0.37 eV in a value and 0.16 eV in a change. The barrier for electrons did worse than predicting no change, with a mean error of 1.2 eV on six junctions, whose values were derived from valence offsets and gaps, or from tunnelling fits that their authors call underestimates (Kim et al., 2017 and 2019; Cho et al., 2021). Alloys and the gaps are unchecked.", "properties": {"barrier for holes": {"bar": "missed, with too few cases, an error in a change of 0.43 eV, against a bar of 0.35 and 0.73 for predicting no change, and an error in a value of 0.58 eV, against a bar of 0.17", "least_change_taken_as_resolved": "0.75 eV"}}, "failed": {"barrier for electrons": "an error in a change of 0.83 eV, against a bar of 0.13 and 0.27 for predicting no change"}}, "warnings": "An alloy is one small ordered cell, the interfaces are undoped, and the atoms don't vibrate. Whether a layer could be grown, or would relax its strain, separate or take another structure, is untested. Each bulk layer keeps a centre of inversion, so a ferroelectric is calculated unpolarised. The superlattice's free planes can polarise. In five junctions with a titanate, barring their moves in the plane changed the r²SCAN line-up by up to 0.05 eV. Relaxed in the DFT code's r²SCAN, eleven alloys' lattice constants lay from 0.1% below to 0.8% above the interpolated ones, so an alloy's strains can be out by that much. Two B cations in equal amounts are in rock-salt order, whose gap may be far from a random alloy's. The layers share an AO plane at one interface and a BO₂ plane at the other, and the barriers are the mean of the two. Those planes leave no charge even where the cations' valences differ, so any electron gas is left out.", "definitions": "The barrier for electrons is the second layer's conduction edge less the first's, and that for holes is the first's valence edge less the second's. Of the four methods, the last is the result, and the only one that the check against measurements speaks of. The substrate only sets the lattice in the plane. Strain is positive under tension, against a lattice that in an alloy is interpolated linearly between calculated ones.", "barriers_from_the_first_layer_into_the_second_eV": {"r²SCAN": {"electrons": 0.608, "holes": 0.521}, "HSE06": {"electrons": 0.37, "holes": 0.631}, "dielectric-dependent hybrid": {"electrons": 0.62, "holes": 1.107}, "that hybrid with spin–orbit coupling": {"electrons": 0.633, "holes": 1.109}}, "calculated_alignment": "straddling (type I)", "layers": [{"material": "SrTiO₃", "is_an_ordered_model_of_an_alloy": false, "strains_along_the_cell_vectors_in_the_plane_percent": [0.0, 0.0], "principal_strains_in_the_plane_percent": [0.0, 0.0], "strain_along_the_growth_percent": -0.07, "mean_bonds_A": {"Ti–O": 1.955}, "mean_B_O_B_angles_degrees": {"in the plane": 174.8, "across the plane": 172.7}, "electronic_permittivity_r2scan": 5.65, "share_of_exact_exchange": 0.177, "orbitals_of_the_edges_r2scan": {"valence": {"O 2p": 0.995, "Ti 3d": 0.005}, "conduction": {"Ti 3d": 1.0}}, "gap_eV": {"r²SCAN": 2.306, "HSE06": 3.384, "dielectric-dependent hybrid": 3.457, "that hybrid with spin–orbit coupling": 3.447}, "structure_before_relaxing_A": {"symbols": ["O", "O", "O", "O", "O", "O", "O", "O", "O", "O", "O", "O", "Ti", "Ti", "Ti", "Ti", "Sr", "Sr", "Sr", "Sr"], "cell": [[5.524, 0.0, 0.0], [0.0, 5.524, 0.0], [0.0, 0.0, 7.812]], "positions": [[1.2429, 1.5191, -0.195303], [4.0049, 1.2429, 0.195303], [1.5191, 4.2811, -0.195303], [4.2811, 4.0049, 0.195303], [0.276196, 0.0, 1.953], [2.485804, 2.762, 1.953], [1.2429, 1.5191, 4.101303], [4.0049, 1.2429, 3.710697], [1.5191, 4.2811, 4.101303], [4.2811, 4.0049, 3.710697], [-0.276196, 0.0, 5.859], [3.038196, 2.762, 5.859], [0.0, 0.0, 0.0], [2.762, 2.762, 0.0], [0.0, 0.0, 3.906], [2.762, 2.762, 3.906], [2.762, 0.0, 1.953], [0.0, 2.762, 1.953], [2.762, 0.0, 5.859], [0.0, 2.762, 5.859]]}, "structure_after_relaxing_A": {"symbols": ["O", "O", "O", "O", "O", "O", "O", "O", "O", "O", "O", "O", "Ti", "Ti", "Ti", "Ti", "Sr", "Sr", "Sr", "Sr"], "cell": [[5.524, 0.0, 0.0], [0.0, 5.524, 0.0], [0.0, 0.0, 7.806598]], "positions": [[1.380011, 1.382032, 7.718395], [4.142011, 1.379968, 0.088204], [1.381989, 4.144032, 7.718395], [4.143989, 4.141968, 0.088204], [0.123908, 0.000296, 1.95165], [2.638092, 2.762296, 1.95165], [1.380011, 1.382032, 3.991503], [4.142011, 1.379968, 3.815095], [1.381989, 4.144032, 3.991503], [4.143989, 4.141968, 3.815095], [5.400092, -0.000296, 5.854949], [2.885908, 2.761704, 5.854949], [0.0, -0.0, -0.0], [2.762, 2.762, -0.0], [0.0, -0.0, 3.903299], [2.762, 2.762, 3.903299], [2.764419, -0.000317, 1.95165], [-0.002419, 2.761683, 1.95165], [2.759581, 0.000317, 5.854949], [0.002419, 2.762317, 5.854949]]}}, {"material": "CaSnO₃", "is_an_ordered_model_of_an_alloy": false, "strains_along_the_cell_vectors_in_the_plane_percent": [-1.23, -1.23], "principal_strains_in_the_plane_percent": [-1.23, -1.23], "strain_along_the_growth_percent": 0.82, "mean_bonds_A": {"Sn–O": 2.053}, "mean_B_O_B_angles_degrees": {"in the plane": 146.3, "across the plane": 147.1}, "electronic_permittivity_r2scan": 3.89, "share_of_exact_exchange": 0.257, "orbitals_of_the_edges_r2scan": {"valence": {"O 2p": 0.989, "Sn 4d": 0.005, "Ca 3p": 0.006}, "conduction": {"O 2s": 0.253, "O 2p": 0.213, "Sn 5s": 0.388, "Ca 3s": 0.007, "Ca 4s": 0.139}}, "gap_eV": {"r²SCAN": 3.435, "HSE06": 4.385, "dielectric-dependent hybrid": 5.185, "that hybrid with spin–orbit coupling": 5.189}, "structure_before_relaxing_A": {"symbols": ["O", "O", "O", "O", "O", "O", "O", "O", "O", "O", "O", "O", "Sn", "Sn", "Sn", "Sn", "Ca", "Ca", "Ca", "Ca"], "cell": [[5.524, 0.0, 0.0], [0.0, 5.524, 0.0], [0.0, 0.0, 7.968127]], "positions": [[1.2429, 1.5191, -0.199221], [4.0049, 1.2429, 0.199221], [1.5191, 4.2811, -0.199221], [4.2811, 4.0049, 0.199221], [0.276176, 0.0, 1.992032], [2.485824, 2.762, 1.992032], [1.2429, 1.5191, 4.183284], [4.0049, 1.2429, 3.784843], [1.5191, 4.2811, 4.183284], [4.2811, 4.0049, 3.784843], [-0.276176, 0.0, 5.976095], [3.038176, 2.762, 5.976095], [0.0, 0.0, 0.0], [2.762, 2.762, 0.0], [0.0, 0.0, 3.984064], [2.762, 2.762, 3.984064], [2.762, 0.0, 1.992032], [0.0, 2.762, 1.992032], [2.762, 0.0, 5.976095], [0.0, 2.762, 5.976095]]}, "structure_after_relaxing_A": {"symbols": ["O", "O", "O", "O", "O", "O", "O", "O", "O", "O", "O", "O", "Sn", "Sn", "Sn", "Sn", "Ca", "Ca", "Ca", "Ca"], "cell": [[5.524, 0.0, 0.0], [0.0, 5.524, 0.0], [0.0, 0.0, 7.974237]], "positions": [[1.088994, 1.664017, 7.544875], [3.850994, 1.097983, 0.429362], [1.673006, 4.426017, 7.544875], [4.435006, 3.859983, 0.429362], [0.55669, 0.193987, 1.993559], [2.20531, 2.955987, 1.993559], [1.088994, 1.664017, 4.41648], [3.850994, 1.097983, 3.557757], [1.673006, 4.426017, 4.41648], [4.435006, 3.859983, 3.557757], [4.96731, -0.193987, 5.980678], [3.31869, 2.568013, 5.980678], [0.0, 0.0, 0.0], [2.762, 2.762, 0.0], [0.0, 0.0, 3.987119], [2.762, 2.762, 3.987119], [2.826311, -0.269662, 1.993559], [-0.064311, 2.492338, 1.993559], [2.697689, 0.269662, 5.980678], [0.064311, 3.031662, 5.980678]]}}], "superlattice": {"thicknesses_A": {"CaSnO₃": 21.9, "SrTiO₃": 25.4}, "atoms_held": [1, 3, 6, 8, 11, 14, 17, 20, 23, 26, 29, 31, 34, 36, 39, 42, 45, 48, 51, 53, 56, 59, 63, 66, 70, 73, 76, 79, 82, 85, 89, 92, 95, 98, 102, 105, 108, 111, 115, 118], "structure_before_relaxing_A": {"symbols": ["O", "O", "O", "O", "O", "O", "O", "O", "O", "O", "O", "O", "O", "O", "O", "O", "O", "O", "O", "O", "O", "O", "O", "O", "O", "O", "O", "O", "O", "O", "O", "O", "O", "Sn", "Sn", "Sn", "Sn", "Sn", "Sn", "Sn", "Sn", "Sn", "Sn", "Sn", "Ca", "Ca", "Ca", "Ca", "Ca", "Ca", "Ca", "Ca", "Ca", "Ca", "Ca", "O", "O", "O", "O", "O", "O", "O", "O", "O", "O", "O", "O", "O", "O", "O", "O", "O", "O", "O", "O", "O", "O", "O", "O", "O", "O", "O", "O", "O", "O", "O", "O", "O", "O", "O", "O", "O", "O", "O", "Ti", "Ti", "Ti", "Ti", "Ti", "Ti", "Ti", "Ti", "Ti", "Ti", "Ti", "Ti", "Ti", "Sr", "Sr", "Sr", "Sr", "Sr", "Sr", "Sr", "Sr", "Sr", "Sr", "Sr", "Sr", "Sr"], "cell": [[5.524, 0.0, 0.0], [0.0, 5.524, 0.0], [0.0, 0.0, 47.300595]], "positions": [[1.088994, 1.664017, 46.871233], [1.088994, 1.664017, 7.544875], [1.088994, 1.664017, 15.519112], [3.850994, 1.097983, 8.403599], [3.850994, 1.097983, 16.377836], [1.673006, 4.426017, 46.871233], [1.673006, 4.426017, 7.544875], [1.673006, 4.426017, 15.519112], [4.435006, 3.859983, 8.403599], [4.435006, 3.859983, 16.377836], [0.55669, 0.193987, 1.993559], [0.55669, 0.193987, 9.967796], [0.55669, 0.193987, 17.942033], [2.20531, 2.955987, 1.993559], [2.20531, 2.955987, 9.967796], [2.20531, 2.955987, 17.942033], [1.088994, 1.664017, 4.41648], [1.088994, 1.664017, 12.390717], [1.088994, 1.664017, 20.364954], [3.850994, 1.097983, 3.557757], [3.850994, 1.097983, 11.531994], [3.850994, 1.097983, 19.506231], [1.673006, 4.426017, 4.41648], [1.673006, 4.426017, 12.390717], [1.673006, 4.426017, 20.364954], [4.435006, 3.859983, 3.557757], [4.435006, 3.859983, 11.531994], [4.435006, 3.859983, 19.506231], [4.96731, 5.330013, 5.980678], [4.96731, 5.330013, 13.954915], [3.31869, 2.568013, 5.980678], [3.31869, 2.568013, 13.954915], [3.31869, 2.568013, 21.929152], [0.0, 0.0, -0.0], [0.0, 0.0, 7.974237], [0.0, 0.0, 15.948474], [2.762, 2.762, 7.974237], [2.762, 2.762, 15.948474], [0.0, 0.0, 3.987119], [0.0, 0.0, 11.961356], [0.0, 0.0, 19.935593], [2.762, 2.762, 3.987119], [2.762, 2.762, 11.961356], [2.762, 2.762, 19.935593], [2.826311, 5.254338, 1.993559], [2.826311, 5.254338, 9.967796], [2.826311, 5.254338, 17.942033], [5.459689, 2.492338, 1.993559], [5.459689, 2.492338, 9.967796], [5.459689, 2.492338, 17.942033], [2.697689, 0.269662, 5.980678], [2.697689, 0.269662, 13.954915], [0.064311, 3.031662, 5.980678], [0.064311, 3.031662, 13.954915], [0.064311, 3.031662, 21.929152], [1.380011, 1.382032, 23.792598], [1.380011, 1.382032, 31.599196], [1.380011, 1.382032, 39.405794], [4.142011, 1.379968, 23.969005], [4.142011, 1.379968, 31.775603], [4.142011, 1.379968, 39.582201], [4.142011, 1.379968, 0.088204], [1.381989, 4.144032, 23.792598], [1.381989, 4.144032, 31.599196], [1.381989, 4.144032, 39.405794], [4.143989, 4.141968, 23.969005], [4.143989, 4.141968, 31.775603], [4.143989, 4.141968, 39.582201], [4.143989, 4.141968, 0.088204], [0.123908, 0.000296, 25.832451], [0.123908, 0.000296, 33.639049], [0.123908, 0.000296, 41.445647], [2.638092, 2.762296, 25.832451], [2.638092, 2.762296, 33.639049], [2.638092, 2.762296, 41.445647], [1.380011, 1.382032, 27.872304], [1.380011, 1.382032, 35.678902], [1.380011, 1.382032, 43.4855], [4.142011, 1.379968, 27.695896], [4.142011, 1.379968, 35.502494], [4.142011, 1.379968, 43.309092], [1.381989, 4.144032, 27.872304], [1.381989, 4.144032, 35.678902], [1.381989, 4.144032, 43.4855], [4.143989, 4.141968, 27.695896], [4.143989, 4.141968, 35.502494], [4.143989, 4.141968, 43.309092], [5.400092, 5.523704, 21.929152], [5.400092, 5.523704, 29.73575], [5.400092, 5.523704, 37.542348], [5.400092, 5.523704, 45.348946], [2.885908, 2.761704, 29.73575], [2.885908, 2.761704, 37.542348], [2.885908, 2.761704, 45.348946], [0.0, 0.0, 23.880801], [0.0, 0.0, 31.687399], [0.0, 0.0, 39.493997], [2.762, 2.762, 23.880801], [2.762, 2.762, 31.687399], [2.762, 2.762, 39.493997], [2.762, 2.762, -0.0], [0.0, 0.0, 27.7841], [0.0, 0.0, 35.590698], [0.0, 0.0, 43.397296], [2.762, 2.762, 27.7841], [2.762, 2.762, 35.590698], [2.762, 2.762, 43.397296], [2.764419, 5.523683, 25.832451], [2.764419, 5.523683, 33.639049], [2.764419, 5.523683, 41.445647], [5.521581, 2.761683, 25.832451], [5.521581, 2.761683, 33.639049], [5.521581, 2.761683, 41.445647], [2.759581, 0.000317, 21.929152], [2.759581, 0.000317, 29.73575], [2.759581, 0.000317, 37.542348], [2.759581, 0.000317, 45.348946], [0.002419, 2.762317, 29.73575], [0.002419, 2.762317, 37.542348], [0.002419, 2.762317, 45.348946]]}, "structure_after_relaxing_A": {"symbols": ["O", "O", "O", "O", "O", "O", "O", "O", "O", "O", "O", "O", "O", "O", "O", "O", "O", "O", "O", "O", "O", "O", "O", "O", "O", "O", "O", "O", "O", "O", "O", "O", "O", "Sn", "Sn", "Sn", "Sn", "Sn", "Sn", "Sn", "Sn", "Sn", "Sn", "Sn", "Ca", "Ca", "Ca", "Ca", "Ca", "Ca", "Ca", "Ca", "Ca", "Ca", "Ca", "O", "O", "O", "O", "O", "O", "O", "O", "O", "O", "O", "O", "O", "O", "O", "O", "O", "O", "O", "O", "O", "O", "O", "O", "O", "O", "O", "O", "O", "O", "O", "O", "O", "O", "O", "O", "O", "O", "O", "Ti", "Ti", "Ti", "Ti", "Ti", "Ti", "Ti", "Ti", "Ti", "Ti", "Ti", "Ti", "Ti", "Sr", "Sr", "Sr", "Sr", "Sr", "Sr", "Sr", "Sr", "Sr", "Sr", "Sr", "Sr", "Sr"], "cell": [[5.524, 0.0, 0.0], [0.0, 5.524, 0.0], [0.0, 0.0, 47.300595]], "positions": [[1.1917, 1.637516, 47.098552], [1.088994, 1.664017, 7.544875], [1.091118, 1.661658, 15.502558], [3.850994, 1.097983, 8.403599], [3.846523, 1.099087, 16.386415], [1.666299, 4.342336, 47.098165], [1.673006, 4.426017, 7.544875], [1.669734, 4.427933, 15.525439], [4.435006, 3.859983, 8.403599], [4.432928, 3.864304, 16.384919], [0.525314, 0.171785, 2.03339], [0.55669, 0.193987, 9.967796], [0.538723, 0.219774, 17.935993], [2.28325, 2.902967, 1.974335], [2.20531, 2.955987, 9.967796], [2.209236, 2.931344, 17.929311], [1.089918, 1.657836, 4.419883], [1.088994, 1.664017, 12.390717], [1.032716, 1.714676, 20.371879], [3.83492, 1.080668, 3.550185], [3.850994, 1.097983, 11.531994], [3.831772, 1.09112, 19.579078], [1.663084, 4.411812, 4.412806], [1.673006, 4.426017, 12.390717], [1.679346, 4.447556, 20.230222], [4.436932, 3.850009, 3.540643], [4.435006, 3.859983, 11.531994], [4.407633, 3.876445, 19.540052], [4.95757, 5.322853, 5.986058], [4.96731, 5.330013, 13.954915], [3.323775, 2.562863, 5.980963], [3.31869, 2.568013, 13.954915], [3.173591, 2.743307, 21.96419], [0.016008, -0.025204, 0.064377], [0.0, 0.0, 7.974237], [-0.005286, 0.007902, 15.946095], [2.762, 2.762, 7.974237], [2.761029, 2.761375, 15.944233], [-0.015698, -0.001013, 4.005423], [0.0, 0.0, 11.961356], [0.010542, 0.003217, 19.923475], [2.768694, 2.756831, 3.990172], [2.762, 2.762, 11.961356], [2.729352, 2.755961, 19.926688], [2.815518, 5.265334, 1.933778], [2.826311, 5.254338, 9.967796], [2.814787, 5.251162, 17.96069], [5.472087, 2.520393, 1.941088], [5.459689, 2.492338, 9.967796], [5.452421, 2.516127, 17.964332], [2.687553, 0.266935, 5.973484], [2.697689, 0.269662, 13.954915], [0.069814, 3.027984, 5.980575], [0.064311, 3.031662, 13.954915], [0.020328, 2.97074, 22.079526], [1.252834, 1.48636, 23.678761], [1.380011, 1.382032, 31.599196], [1.414233, 1.330994, 39.392518], [4.053242, 1.281998, 24.065677], [4.142011, 1.379968, 31.775603], [4.179303, 1.400068, 39.591653], [3.89382, 1.189709, 0.333468], [1.462084, 4.201456, 23.736854], [1.381989, 4.144032, 31.599196], [1.344168, 4.095836, 39.392327], [4.217225, 4.053335, 24.099631], [4.143989, 4.141968, 31.775603], [4.109338, 4.165329, 39.591789], [4.342297, 3.876671, 0.338464], [0.198993, 0.016213, 25.835704], [0.123908, 0.000296, 33.639049], [0.157921, -0.009695, 41.446825], [2.578903, 2.732524, 25.83914], [2.638092, 2.762296, 33.639049], [2.606824, 2.752866, 41.440306], [1.41448, 1.3428, 27.914184], [1.380011, 1.382032, 35.678902], [1.3681, 1.390722, 43.51371], [4.175758, 1.396124, 27.685909], [4.142011, 1.379968, 35.502494], [4.143471, 1.37731, 43.251418], [1.359222, 4.105916, 27.893526], [1.381989, 4.144032, 35.678902], [1.397826, 4.152491, 43.516506], [4.122416, 4.158148, 27.66857], [4.143989, 4.141968, 35.502494], [4.147188, 4.136598, 43.252602], [5.214324, 5.367961, 21.974714], [5.389035, 5.514666, 29.737547], [5.400092, 5.523704, 37.542348], [5.282274, 5.498581, 45.32941], [2.902975, 2.764979, 29.737782], [2.885908, 2.761704, 37.542348], [2.993411, 2.735168, 45.356521], [-0.022395, 0.10705, 23.880667], [0.0, 0.0, 31.687399], [0.006543, 0.05129, 39.485105], [2.797467, 2.86481, 23.882232], [2.762, 2.762, 31.687399], [2.75929, 2.814269, 39.507491], [2.706564, 2.740968, 0.079311], [0.013756, 0.029842, 27.785609], [0.0, 0.0, 35.590698], [-0.005886, 0.081282, 43.376131], [2.763404, 2.78745, 27.783671], [2.762, 2.762, 35.590698], [2.776105, 2.844247, 43.424264], [2.770092, 5.545051, 25.879051], [2.764419, 5.523683, 33.639049], [2.765972, 5.576229, 41.432762], [5.537449, 2.787652, 25.865749], [5.521581, 2.761683, 33.639049], [5.52546, 2.814055, 41.432477], [2.736053, 0.152421, 22.024372], [2.765867, 0.003006, 29.748933], [2.759581, 0.000317, 37.542348], [2.75453, 0.095054, 45.287962], [0.003367, 2.767477, 29.745894], [0.002419, 2.762317, 37.542348], [0.001202, 2.846752, 45.290174]]}}, "run_times": ["r²SCAN relaxation of a strained layer in the DFT code, 2 runs (20 atoms): 23 to 38 s each on 16 vCPUs (AMD EPYC).", "r²SCAN bands and permittivity of a strained layer in the DFT code (20 atoms): 263 s on 16 vCPUs (AMD EPYC).", "r²SCAN, HSE06, dielectric-dependent hybrid and spin–orbit levels of a strained layer in the DFT code, 2 runs (20 atoms): 81 to 98 s each on 16 vCPUs (AMD EPYC).", "r²SCAN relaxation of a strained layer in the DFT code, 2 runs (20 atoms): 25 to 44 s each on 16 vCPUs (AMD EPYC).", "r²SCAN bands and permittivity of a strained layer in the DFT code (20 atoms): 197 s on 16 vCPUs (Intel Xeon).", "r²SCAN relaxation of the superlattice (120 atoms): 357 s on 16 vCPUs (Intel Xeon)."]}